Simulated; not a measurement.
{"formula": "CuGaTe2", "space_group": "I-42d", "property": "orbital make-up of the electronic states", "method": {"name": "r²SCAN+rVV10, with Löwdin's projections of the states", "program": "our DFT code", "known_error": "In our tests on 61 crystals, our DFT code and VASP agreed within 0.05 eV on a centre and 1 point on a share nine times in ten, but another choice of orbitals often changes a share by 10 to 60% of itself, and typically moves a centre by 0.1 eV, or by 0.3 for an early metal's d and 0.7 for a metal's p."}, "notes": ["Our DFT code projects the states on free atoms' orbitals, made orthogonal by Löwdin's method, and our own script averages over energy, so counts and shares are approximate.", "A shell's centre is the mean energy of the middle 80% of its filled states, over all its element's atoms, and its marks are the means around their 10% and 90% points. Its count includes its share of the bonds, so a formally empty shell has one too.", "Energies are from the valence-band top, and states are counted down to −12 eV, or −17 for Ga 4s, Ga 4p, Te 5s and Te 5p. A shell may have gaps between its marks, so its centre is a mean and needn't be a level. Weight in a distant band can pull a mark far out, and the centre too.", "The shares of the highest filled and the lowest empty state are means over any states that are degenerate with them. Those within 0.3 eV can differ, since a flatter band nearby can outweigh that state.", "The rest of the states lies in shells that aren't named, such as most elements' outer s, or in no orbital, as between the atoms. Most metals' empty p shells aren't projected on, so their neighbours' counts and shares take in part of that weight.", "These states are calculated without spin–orbit coupling, which would split Te 5p.", "The remaining notes are on the crystal's structure and ground state.", "r²SCAN+rVV10 puts Cu's and Ag's filled d levels too high, so such a compound's gap is typically 0.6 to 1.1 eV too narrow, and can close.", "With spin–orbit coupling a gap in r²SCAN+rVV10 is usually too narrow, so it needn't be nearer the real one than the gap without."], "caution": "The crystal's structure or ground state is in some doubt; see the notes after the results.", "values": {"filled_shells": {"Cu 3d": {"electrons_per_atom": 9.8, "centre_eV": -2.44, "lower_mark_eV": -3.6, "upper_mark_eV": -1.3}, "Ga 4s": {"electrons_per_atom": 1.2, "centre_eV": -7.54, "lower_mark_eV": -12.5, "upper_mark_eV": -3.9}, "Ga 4p": {"electrons_per_atom": 1.9, "centre_eV": null, "lower_mark_eV": null, "upper_mark_eV": -1.7}, "Te 5s": {"electrons_per_atom": 1.7, "centre_eV": -11.91, "lower_mark_eV": -12.8, "upper_mark_eV": -7.8}, "Te 5p": {"electrons_per_atom": 4.4, "centre_eV": -3.45, "lower_mark_eV": -6.1, "upper_mark_eV": -1.0}}, "shares_within_0.3_eV_of_the_valence_band_top_percent": {"Te 5p": 64, "Cu 3d": 29, "Ga 4p": 2, "Te 5s": 1, "the rest": 3}, "shares_within_0.3_eV_of_the_conduction_band_bottom_percent": {"Ga 4s": 33, "Te 5p": 32, "Te 5s": 12, "Ga 4p": 9, "Cu 3d": 3, "the rest": 11}, "shares_of_the_highest_filled_state_percent": {"Te 5p": 69, "Cu 3d": 28, "Ga 4p": 1, "the rest": 2}, "shares_of_the_lowest_empty_state_percent": {"Ga 4s": 35, "Te 5s": 27, "Te 5p": 19, "Cu 3d": 1, "the rest": 19}}, "structure": {"cell": {"a": 6.002, "c": 11.954}, "sites": [["Cu", "4a", 0, 0, 0], ["Ga", "4b", 0, 0, 0.5], ["Te", "8d", 0.2382, 0.25, 0.125]], "relaxed_in": "r²SCAN+rVV10", "starting_structure": "a calculated one from the Materials Project"}, "ground_state": {"method": "r²SCAN+rVV10", "program": "our DFT code", "energy_above_hull_meV_per_atom": 0, "magnetic_order": "none"}, "notes_on_the_results": {"notes": ["Part of Ga 4p lies far down, among the s bands, which pull its lower mark down to −12.0 eV, and can pull its centre too, which comes out at −5.31 eV, so neither is given as a value.", "The remaining notes are on the crystal's structure and ground state.", "Learned potentials relaxed some other structures of this formula and put them higher, and DFT didn't calculate them, so one may still be lower."]}, "run_times": {"this_property": ["Our DFT code, r²SCAN+rVV10 single point with density of states (8 atoms, 6×6×6 k-mesh, 11×11×11 k-mesh for the density of states): 19 s on 16 vCPUs (AMD EPYC)."]}}